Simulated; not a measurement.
{"formula": "La3RuGe2", "space_group": "Pnma", "property": "plasma frequency and Fermi velocity", "method": {"name": "r²SCAN", "program": "The DFT code and BoltzTraP2 26.3.1", "known_error": "In our tests on 28 metals, its plasma frequencies missed the measured ones by 13% in the median and were mostly too high, most of all in the magnets Fe and FeSn, at 1.7 and 2.6 times the measured."}, "notes": ["BoltzTraP2 interpolated the bands from 1080 irreducible k-points. The sums over the Fermi surface are at 300 K, without spin–orbit coupling. The plasma frequency is Drude's, unscreened. All electrons are taken to have one mean free path λ, which isn't calculated. Correlations that make electrons heavier are left out."], "values": {"plasma_frequency_eV": 1.71, "rms_fermi_velocity_1e5_m_per_s": 2.3, "resistivity_times_mean_free_path_1e-16_ohm_m2": 40.4, "lowest_plasma_frequency_eV": 0.85, "highest_plasma_frequency_eV": 2.55, "resistivity_times_mean_free_path_along_best_axis_1e-16_ohm_m2": 18.6, "resistivity_times_mean_free_path_along_worst_axis_1e-16_ohm_m2": 150}, "structure": {"cell": {"a": 12.417, "b": 4.497, "c": 11.433}, "sites": [["La", "4c", 0.0635, 0.25, 0.1213], ["La", "4c", 0.2217, 0.25, 0.7899], ["La", "4c", 0.382, 0.25, 0.0475], ["Ru", "4c", 0.1209, 0.25, 0.3431], ["Ge", "4c", 0.2935, 0.25, 0.4832], ["Ge", "4c", 0.482, 0.25, 0.8079]], "relaxed_in": "r²SCAN", "starting_structure": "a calculated one from the Alexandria database"}, "ground_state": {"method": "r²SCAN", "program": "dft", "energy_above_hull_meV_per_atom": 22, "magnetic_order": "none"}, "notes_on_the_results": {"notes": ["The plasma frequency is 2.55 eV along b, 1.23 along c and 0.85 along a, with a root mean square of 1.71. On their own k-mesh, these sums have 0.56 states per eV and atom at the Fermi level.", "The resistivity times λ is 18.6 × 10⁻¹⁶ Ω m² along b, 73.2 along c and 150 along a, with a harmonic mean of 40.4."]}, "run_times": {"this_property": ["r²SCAN single point with band energies, 10 runs (24 atoms, 84 k-points): from 20 s (bands at 32 k-points) to 5.0 min (bands at 320 k-points) on 16 vCPUs, summing to 21 min.", "BoltzTraP2, band interpolation and Boltzmann transport, 5 runs (24 atoms, 13 bands): from 3 s (32 irreducible k-points) to 8 s (1,080 irreducible k-points) on 4 vCPUs (AMD EPYC), summing to 21 s.", "Together these used 5.7 vCPU-hours."]}}